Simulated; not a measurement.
{"formula": "Sc2I2Cl", "space_group": "C2/m", "property": "spin–orbit splittings at the band edges", "method": {"name": "r²SCAN with spin–orbit coupling", "program": "dft", "known_error": "In our tests on 11 semiconductors with no atom heavier than tellurium, r²SCAN's split-off energies were typically 5% under the measured ones (in Carrier and Wei, arXiv:cond-mat/0403409), while its gaps are usually too narrow, and its spin splittings have had only one test against measurement (Sakano et al., arXiv:1205.3005)."}, "notes": ["The bands, and so the gap, were made self-consistent with spin–orbit coupling, with no atom moved.", "The crystal has an inversion, which with time reversal keeps every level twofold, so no band's spins are split.", "Coordinates of k are in the reciprocal axes of the conventional cell."], "caution": "The crystal's structure or ground state is in some doubt; see the notes after the results.", "values": {"r²SCAN_gap_without_the_coupling_eV": 0.63, "r²SCAN_gap_with_the_coupling_eV": 0.63, "valence_top_at": "Γ", "conduction_bottom_at": "near k = (0.02, 0.44, −0.5)", "valence_spin_splitting_meV": 0, "valence_spin_splitting_coefficient_α_eV_Å": 0, "conduction_spin_splitting_meV": 0, "conduction_spin_splitting_coefficient_α_eV_Å": 0}, "structure": {"cell": {"a": 17.217, "b": 3.77, "c": 10.749, "beta": 116.21}, "sites": [["Sc", "4i", 0.0535, 0, 0.2385], ["Sc", "4i", 0.4084, 0, -0.0168], ["I", "4i", 0.128, 0, 0.8317], ["I", "4i", 0.3872, 0, 0.5394], ["Cl", "4i", 0.183, 0, 0.1931]], "relaxed_in": "r²SCAN+rVV10", "starting_structure": "a calculated one from the Open Quantum Materials Database"}, "ground_state": {"method": "r²SCAN+rVV10", "program": "dft", "energy_above_hull_meV_per_atom": 6, "magnetic_order": "none"}, "notes_on_the_results": {"notes": ["Without the coupling, neither edge is a threefold level that lies clear of the other bands, so no split-off energy is given.", "The remaining notes are on the crystal's structure and ground state.", "The crystal's relaxation moved far from the starting structure.", "At its size, the gap in r²SCAN+rVV10 is typically 20 to 40% too narrow, by our tests, and can be under half the real one."]}, "run_times": {"this_property": ["r²SCAN single point, 2 runs (10 atoms): 12 s (36 k-points) and 25 s (120 k-points) on 4 vCPUs (Intel Xeon).", "r²SCAN single point with band energies (10 atoms, 81 k-points, bands at 132 k-points): 9 s on 16 vCPUs (AMD EPYC).", "r²SCAN single point with band energies, 2 runs (10 atoms, 81 k-points): 27 s (bands at 30 k-points) and 44 s (bands at 37 k-points) on 4 vCPUs (Intel Xeon).", "r²SCAN+SOC single point with band energies (10 atoms, 60 k-points, with a search for the band edges over many further k-points): 17 s on 16 vCPUs (Intel Xeon).", "Together these used 14 vCPU-minutes."]}}